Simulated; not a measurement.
{"formula": "Ba3Sr2Ca2", "space_group": "C2/m", "property": "Bader charges", "method": {"name": "r²SCAN, with Bader's analysis of the density", "program": "our DFT code", "known_error": "In our tests on over 100 crystals, our DFT code's and VASP's mean charges of an element differed by 0.01 e in the median, and by about 0.3 e at most, in perchlorates, where our DFT code's match a calculation with all the electrons."}, "notes": ["Sites are numbered by element in the order of the structure's list, and are given only where an element's atoms differ by 0.05 e or more.", "A Bader charge is not an oxidation state: in a salt it's usually smaller, and in an alloy it also counts how the atoms share the space.", "Our own script averages the atoms' charges, and gives any maximum of the density on a bond between two like atoms of a non-metal or metalloid to those atoms."], "caution": "Some of these results are doubtful; see the notes after them.", "values": {"mean_charges_e": null}, "structure": {"cell": {"a": 15.594, "b": 4.785, "c": 10.806, "beta": 97.57}, "sites": [["Ba", "2a", 0, 0, 0], ["Ba", "4i", 0.2707, 0, 0.8403], ["Sr", "4i", 0.1375, 0, 0.4396], ["Ca", "4i", 0.4404, 0, 0.2994]], "relaxed_in": "r²SCAN", "starting_structure": "a calculated one from the Alexandria database"}, "ground_state": {"method": "r²SCAN", "program": "our DFT code", "energy_above_hull_meV_per_atom": 16, "magnetic_order": "ferrimagnetic", "kind_of_order_is_decided_in_this_method": false}, "notes_on_the_results": {"notes": ["A run for this analysis departs from the ground state's: a moment differs by 0.24 μB. So one of the two isn't converged, or they are in different states. For that reason its figures, which follow, don't count as the crystal's values.", "Bader charges, in e, as each element's mean: Ba +0.35, Sr +0.44 and Ca −0.96.", "Where an element's atoms differ, their charges by site are: Ba1 +0.48, Ba2 +0.28 and Ca −1.05 to −0.88.", "The atoms' regions have mean volumes, in Å³, of: Ba 54.9, Sr 45.8 and Ca 71.7.", "The remaining notes are on the crystal's structure and ground state.", "The magnetic order is undecided, since a rougher run with opposed spins, which are slight within the atomic spheres, ended near or below parallel spins and wasn't followed up. DFT often gives a metal weak moments that the real one lacks, so this one's may not be real.", "In its magnetic order, a distortion shifts atoms by up to 0.02 Å, which is averaged out in the structure that is given."]}, "run_times": {"this_property": ["Our DFT code, r²SCAN single point with Bader charges (7 atoms, 240 k-points, spin-polarised): 15 min on 16 vCPUs (AMD EPYC)."]}}